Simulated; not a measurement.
{"material": "amorphous Hf₀.₇Al₀.₃O₁.₈₅ on monolayer MoS₂", "family": "amorphous insulators on monolayer channels", "design": {"channel": "MoS2", "host": "Hf", "guest": "Al", "share": 0.3, "nitrogen": 0}, "what": "one periodic stack of amorphous Hf₀.₇Al₀.₃O₁.₈₅ and monolayer MoS₂, with two interfaces", "formula": "Al12Hf28Mo12H8O78S24", "method": "A stack is periodic, with one perfect trigonal prismatic sheet of 12 formula units between the two faces of a film of the insulator. The film was melted and quenched alone by the learned potential PET-MAD, with every mass set to 25 u, and four hydrogens on each face, which extra anions balance (two H₂O in an oxide). Restraints kept it within 21 Å, the anions apart, and each hydrogen on an anion near its face. That potential, with D3's dispersion, laid the sheet on the film and set the stack's height. Then r²SCAN+rVV10 relaxed its atoms for up to about eight steps at Γ, and r²SCAN at one other k-point lined up the sheet and the film's middle by the potentials at their atoms. The insulator's edges are medians over 6 cells of the glass alone, which PET-MAD quenched and r²SCAN relaxed. They are from PBE0 with 1/ε∞ of exact exchange, in one snapshot of PET-MAD's zero-point and 300 K vibrations. The sheet is cut from the 2H crystal, as r²SCAN+rVV10 relaxes that. Its edges are the free sheet's in HSE06, each moved as spin–orbit coupling moves r²SCAN's. The code is our DFT code, but for the crystal, the spin–orbit shifts and the glass's ε∞, which are VASP's.", "check_against_measurements": {"summary": "This method failed its check, against 20 barriers for holes by photoemission on MoS₂ and WS₂ of one or more layers. A change of insulator was 1.31 eV off (root mean square), where 0.5 was allowed and predicting no change gives 1.28. The values were 1.0 eV off, and the worst, one each of TiO₂ and ZnO, 2.5 eV. Three changes of channel on silica were 0.95 eV off, against 0.57. Six conduction edges by internal photoemission were from 0.4 eV too low to 1.4 eV too high. These figures are from before hydrogen was tethered to the anions in the melt. The channel's gap, which the barrier for electrons subtracts, is unchecked, as are the density, the permittivity and the bonds.", "properties": {}}, "caveats": ["The barriers rest on the dipoles of the film's faces, which the potential and the assumed amount of hydrogen set, and the standard errors leave that out. The potential feels no long-range field, and nothing keeps a film unpolarised. So a stack's barriers are for the film's middle, between faces whose own can differ by 2 eV. An insulator that is grown on a sheet may meet it quite differently, and its screening of the sheet's gap isn't included.", "A stack has a gap if r²SCAN gives it over 0.3 eV at its one k-point. The others are averaged in, and the mean is unsound if they are the majority.", "By our own rule, a cell is partly crystallised if its cations' strongest Bragg peak is over half a perfect crystal's. Glassy ones have 0.15 to 0.4 of it, and some lie between.", "The hybrid's gaps of these glasses can miss those of real films by about 2 eV either way. Silica's is 9.9 eV against a measured 8.9 (Afanas'ev and Stesmans, 2000).", "The quick quench leaves defects in some films, such as molecules of water, or silicon with under four anions."], "against_photoemission": "This very pair wasn't compared. In the check's Hf₀.₆₄Al₀.₃₆O₁.₈₂ on multilayer MoS₂, the barrier for holes is 0.34 eV below one group's measured value. This design may miss by another amount.", "this_stack": {"electron_barrier_ev": 2.388, "hole_barrier_ev": 1.9, "r2scan_gap_at_one_k_point_ev": 2.07}, "mean_of_all_stacks": {"electron_barrier_ev": 2.3, "hole_barrier_ev": 1.988, "percent_with_a_gap": 100.0}, "partly_crystallised": false, "strongest_bragg_peak_of_the_cations": 0.484, "closest_pair_across_without_hydrogen": {"atoms": "S–O", "angstrom": 2.75}, "hydrogens_on_no_anion": 0, "oxygens_with_two_or_more_hydrogens": 2, "quench_ps": 14.1, "structure_from_learned_potential": {"lattice_angstrom": [[11.0, 0.0, 0.0], [-5.5, 9.526, 0.0], [0.0, 0.0, 22.354]], "sites_fractional": [["Mo", 0.1817, 0.656, 0.0741], ["S", 0.8471, 0.322, 0.0049], ["S", 0.8492, 0.3244, 0.1444], ["Mo", 0.3496, 0.9906, 0.0748], ["S", 0.0144, 0.6561, 0.0049], ["S", 0.0142, 0.6549, 0.1437], ["Mo", 0.1815, 0.1588, 0.0745], ["S", 0.8475, 0.8229, 0.006], ["S", 0.849, 0.822, 0.1454], ["Mo", 0.3484, 0.4897, 0.0743], ["S", 0.0139, 0.1558, 0.0052], ["S", 0.0156, 0.1595, 0.1444], ["Mo", 0.5162, 0.8222, 0.0753], ["S", 0.1814, 0.4893, 0.0048], ["S", 0.1814, 0.4902, 0.1437], ["Mo", 0.515, 0.324, 0.0751], ["S", 0.1823, 0.9909, 0.0058], ["S", 0.1819, 0.9923, 0.143], ["Mo", 0.6817, 0.6556, 0.0755], ["S", 0.3488, 0.3235, 0.0049], ["S", 0.3478, 0.3245, 0.1443], ["Mo", 0.8498, 0.9895, 0.0764], ["S", 0.5165, 0.6566, 0.0056], ["S", 0.5145, 0.6553, 0.1446], ["Mo", 0.6823, 0.1567, 0.0755], ["S", 0.3507, 0.8247, 0.0051], ["S", 0.349, 0.8228, 0.1436], ["Mo", 0.8474, 0.4889, 0.0745], ["S", 0.5159, 0.1574, 0.0058], ["S", 0.5145, 0.157, 0.1452], ["Mo", 0.0142, 0.8224, 0.0749], ["S", 0.6814, 0.49, 0.0054], ["S", 0.6823, 0.4896, 0.1448], ["Mo", 0.0142, 0.3234, 0.0743], ["S", 0.6848, 0.9888, 0.0078], ["S", 0.682, 0.99, 0.1456], ["O", 0.1465, 0.155, 0.2652], ["O", 0.3951, 0.5213, 0.2882], ["Hf", 0.3335, 0.6565, 0.5965], ["O", 0.4833, 0.7873, 0.6574], ["O", 0.0325, 0.673, 0.5331], ["Al", 0.0568, 0.69, 0.3046], ["O", 0.9421, 0.8566, 0.7657], ["Hf", 0.6505, 0.3174, 0.5622], ["Al", 0.7353, 0.4786, 0.4111], ["O", 0.535, 0.7419, 0.771], ["O", 0.2959, 0.3796, 0.787], ["Hf", 0.7695, 0.8547, 0.6079], ["O", 0.6593, 0.9033, 0.5496], ["O", 0.9589, 0.1009, 0.5414], ["Hf", 0.3112, 0.2489, 0.4698], ["O", 0.1866, 0.829, 0.2522], ["Hf", 0.3615, 0.996, 0.5153], ["O", 0.7447, 0.7452, 0.6848], ["O", 0.76, 0.4339, 0.7214], ["O", 0.014, 0.3012, 0.6226], ["O", 0.2243, 0.2388, 0.5762], ["O", 0.5131, 0.3631, 0.8711], ["O", 0.7655, 0.6417, 0.8398], ["Hf", 0.0111, 0.0353, 0.8259], ["O", 0.5578, 0.0263, 0.7899], ["O", 0.9516, 0.7658, 0.3143], ["Hf", 0.2826, 0.5191, 0.4592], ["Hf", 0.4064, 0.5422, 0.7349], ["Al", 0.3897, 0.3852, 0.597], ["O", 0.137, 0.2797, 0.4677], ["O", 0.38, 0.4354, 0.4058], ["O", 0.7792, 0.3263, 0.4991], ["O", 0.5773, 0.093, 0.5312], ["O", 0.4349, 0.2892, 0.2864], ["O", 0.7919, 0.943, 0.8237], ["Al", 0.9989, 0.4201, 0.3646], ["O", 0.9043, 0.51, 0.3986], ["O", 0.168, 0.9166, 0.6123], ["O", 0.5374, 0.3838, 0.6273], ["O", 0.9756, 0.6975, 0.6749], ["O", 0.9929, 0.004, 0.6517], ["O", 0.3447, 0.817, 0.8349], ["Al", 0.0024, 0.1869, 0.407], ["O", 0.0276, 0.5209, 0.2992], ["O", 0.2777, 0.8165, 0.4673], ["Hf", 0.6818, 0.1691, 0.444], ["O", 0.9149, 0.7304, 0.4477], ["O", 0.0419, 0.3902, 0.7418], ["Hf", 0.7656, 0.1302, 0.8354], ["O", 0.3988, 0.6874, 0.3932], ["O", 0.4173, 0.4426, 0.5184], ["O", 0.0584, 0.1624, 0.7535], ["Hf", 0.3471, 0.212, 0.8313], ["O", 0.7545, 0.0085, 0.6526], ["Hf", 0.0699, 0.6767, 0.4425], ["O", 0.3478, 0.0397, 0.8683], ["O", 0.9055, 0.8198, 0.5585], ["O", 0.6905, 0.8048, 0.3302], ["Hf", 0.8548, 0.8115, 0.3743], ["O", 0.4444, 0.0629, 0.4285], ["Hf", 0.6324, 0.2013, 0.7243], ["Hf", 0.0876, 0.9141, 0.7013], ["O", 0.0523, 0.6378, 0.809], ["Hf", 0.9387, 0.1725, 0.687], ["O", 0.1949, 0.0274, 0.777], ["O", 0.1572, 0.4825, 0.8544], ["O", 0.1597, 0.6348, 0.6359], ["O", 0.739, 0.3008, 0.8275], ["O", 0.0314, 0.8686, 0.8763], ["Hf", 0.4247, 0.8434, 0.7402], ["Hf", 0.1814, 0.8478, 0.823], ["O", 0.6373, 0.2956, 0.3888], ["O", 0.3662, 0.5012, 0.6449], ["O", 0.6922, 0.5096, 0.4879], ["O", 0.6262, 0.0455, 0.9006], ["O", 0.2914, 0.1791, 0.3836], ["O", 0.1182, 0.5201, 0.4272], ["O", 0.1774, 0.7684, 0.3655], ["Hf", 0.6638, 0.427, 0.8125], ["O", 0.4509, 0.2258, 0.5228], ["O", 0.6818, 0.5723, 0.3671], ["O", 0.1996, 0.0365, 0.4937], ["O", 0.4222, 0.9882, 0.314], ["Hf", 0.3874, 0.8663, 0.3876], ["Al", 0.1102, 0.3288, 0.8002], ["O", 0.7928, 0.1686, 0.7426], ["Hf", 0.7279, 0.7605, 0.7768], ["Al", 0.5835, 0.8282, 0.4812], ["O", 0.196, 0.4776, 0.5438], ["O", 0.677, 0.2184, 0.6322], ["O", 0.9701, 0.2074, 0.85], ["Hf", 0.0745, 0.0199, 0.5633], ["O", 0.5012, 0.2552, 0.7651], ["O", 0.6398, 0.7169, 0.45], ["O", 0.481, 0.016, 0.6853], ["Al", 0.0813, 0.7267, 0.6074], ["Hf", 0.0775, 0.5829, 0.7264], ["O", 0.1746, 0.1663, 0.8746], ["O", 0.4259, 0.6851, 0.5117], ["O", 0.9528, 0.0138, 0.3956], ["Hf", 0.5378, 0.6306, 0.3576], ["Hf", 0.2722, 0.3089, 0.3179], ["O", 0.6428, 0.6513, 0.5786], ["Al", 0.4721, 0.9854, 0.8624], ["Hf", 0.7182, 0.5492, 0.6649], ["Al", 0.0847, 0.2882, 0.5547], ["O", 0.596, 0.9519, 0.4298], ["Hf", 0.4545, 0.1717, 0.3443], ["Al", 0.8575, 0.6514, 0.5254], ["O", 0.2786, 0.6264, 0.7392], ["O", 0.5935, 0.5396, 0.7501], ["O", 0.801, 0.5232, 0.5894], ["Al", 0.5866, 0.5863, 0.5066], ["Hf", 0.5801, 0.9954, 0.6116], ["O", 0.8702, 0.2368, 0.4019], ["O", 0.3771, 0.8657, 0.5757], ["O", 0.1002, 0.3196, 0.3512], ["O", 0.2193, 0.8284, 0.7328], ["H", 0.1525, 0.8914, 0.2397], ["H", 0.2802, 0.8912, 0.2716], ["H", 0.4167, 0.5443, 0.2463], ["H", 0.0451, 0.1126, 0.2675], ["H", 0.1172, 0.5442, 0.845], ["H", 0.8552, 0.6957, 0.8604], ["H", 0.15, 0.4646, 0.8971], ["H", 0.0635, 0.8992, 0.9169]]}, "structure_after_r2scan": {"lattice_angstrom": [[11.0, 0.0, 0.0], [-5.5, 9.526, 0.0], [0.0, 0.0, 22.354]], "sites_fractional": [["Mo", 0.1723, 0.6238, 0.0734], ["S", 0.8367, 0.2886, 0.0037], ["S", 0.8386, 0.2897, 0.1438], ["Mo", 0.34, 0.957, 0.0741], ["S", 0.0048, 0.6232, 0.0035], ["S", 0.0053, 0.6225, 0.1436], ["Mo", 0.1718, 0.1258, 0.0736], ["S", 0.8375, 0.7888, 0.0043], ["S", 0.8382, 0.7885, 0.1444], ["Mo", 0.3384, 0.456, 0.073], ["S", 0.0034, 0.122, 0.0036], ["S", 0.0043, 0.124, 0.1433], ["Mo", 0.5064, 0.7897, 0.0735], ["S", 0.1708, 0.4559, 0.0036], ["S", 0.1716, 0.4564, 0.1431], ["Mo", 0.5047, 0.29, 0.0743], ["S", 0.1725, 0.9576, 0.0051], ["S", 0.1717, 0.9592, 0.1423], ["Mo", 0.672, 0.6221, 0.0741], ["S", 0.3391, 0.2899, 0.0034], ["S", 0.3383, 0.2912, 0.1435], ["Mo", 0.8384, 0.9555, 0.0746], ["S", 0.5064, 0.6229, 0.0035], ["S", 0.5047, 0.622, 0.1433], ["Mo", 0.6719, 0.1225, 0.0742], ["S", 0.3402, 0.7911, 0.0034], ["S", 0.3407, 0.7893, 0.1427], ["Mo", 0.8383, 0.456, 0.0739], ["S", 0.5061, 0.1243, 0.005], ["S", 0.5053, 0.1232, 0.1445], ["Mo", 0.0042, 0.7889, 0.074], ["S", 0.6717, 0.4557, 0.004], ["S", 0.672, 0.4559, 0.1442], ["Mo", 0.0039, 0.2894, 0.0734], ["S", 0.6738, 0.956, 0.0049], ["S", 0.6717, 0.9556, 0.1444], ["O", 0.1559, 0.1741, 0.2626], ["O", 0.4079, 0.5279, 0.2892], ["Hf", 0.325, 0.6663, 0.5975], ["O", 0.4719, 0.7947, 0.6596], ["O", 0.0414, 0.681, 0.5334], ["Al", 0.0648, 0.6864, 0.3042], ["O", 0.9393, 0.8728, 0.7679], ["Hf", 0.6612, 0.3288, 0.5616], ["Al", 0.7434, 0.481, 0.4113], ["O", 0.5312, 0.7587, 0.7714], ["O", 0.2937, 0.3974, 0.7857], ["Hf", 0.7934, 0.8847, 0.603], ["O", 0.6577, 0.9071, 0.5511], ["O", 0.9581, 0.0877, 0.5464], ["Hf", 0.321, 0.2581, 0.4693], ["O", 0.1997, 0.8152, 0.2506], ["Hf", 0.3728, 0.0052, 0.5122], ["O", 0.7501, 0.7684, 0.6809], ["O", 0.7524, 0.4468, 0.7196], ["O", 0.0058, 0.3025, 0.6194], ["O", 0.2319, 0.2495, 0.5785], ["O", 0.5105, 0.383, 0.87], ["O", 0.7575, 0.6593, 0.8373], ["Hf", 0.0061, 0.0524, 0.8276], ["O", 0.5492, 0.0429, 0.7914], ["O", 0.9609, 0.7645, 0.3123], ["Hf", 0.2889, 0.5248, 0.4611], ["Hf", 0.4044, 0.5606, 0.7346], ["Al", 0.3933, 0.4007, 0.5975], ["O", 0.1391, 0.2783, 0.4711], ["O", 0.3869, 0.4391, 0.4076], ["O", 0.7879, 0.3312, 0.4984], ["O", 0.5855, 0.1012, 0.5316], ["O", 0.4437, 0.2939, 0.2862], ["O", 0.7872, 0.9621, 0.8204], ["Al", 0.0068, 0.4227, 0.3671], ["O", 0.9124, 0.5155, 0.3984], ["O", 0.1748, 0.9273, 0.6196], ["O", 0.5455, 0.4021, 0.6224], ["O", 0.9705, 0.7094, 0.6783], ["O", 0.0044, 0.0261, 0.6547], ["O", 0.34, 0.8331, 0.8387], ["Al", 0.0107, 0.1885, 0.4074], ["O", 0.0341, 0.5167, 0.3001], ["O", 0.2837, 0.8238, 0.4659], ["Hf", 0.6893, 0.1731, 0.4441], ["O", 0.9207, 0.7379, 0.4485], ["O", 0.0363, 0.4023, 0.7408], ["Hf", 0.7604, 0.1459, 0.8348], ["O", 0.4034, 0.6897, 0.3938], ["O", 0.4242, 0.4539, 0.5191], ["O", 0.0565, 0.1781, 0.7551], ["Hf", 0.3439, 0.2282, 0.8324], ["O", 0.7574, 0.0191, 0.6527], ["Hf", 0.0756, 0.6812, 0.4437], ["O", 0.345, 0.0583, 0.8714], ["O", 0.9337, 0.8285, 0.5657], ["O", 0.7008, 0.8102, 0.3313], ["Hf", 0.8675, 0.8149, 0.372], ["O", 0.4539, 0.0671, 0.4262], ["Hf", 0.6267, 0.2168, 0.7245], ["Hf", 0.0866, 0.9282, 0.7052], ["O", 0.0472, 0.6517, 0.8116], ["Hf", 0.9367, 0.1877, 0.6885], ["O", 0.1908, 0.0415, 0.7803], ["O", 0.1542, 0.4963, 0.8556], ["O", 0.1531, 0.6464, 0.6379], ["O", 0.7301, 0.3156, 0.8242], ["O", 0.0253, 0.8867, 0.8783], ["Hf", 0.4183, 0.8574, 0.7427], ["Hf", 0.1758, 0.861, 0.8268], ["O", 0.6461, 0.2997, 0.3882], ["O", 0.3702, 0.517, 0.6444], ["O", 0.7014, 0.5119, 0.4879], ["O", 0.6243, 0.0601, 0.9014], ["O", 0.3027, 0.1848, 0.3837], ["O", 0.1228, 0.5234, 0.4301], ["O", 0.1829, 0.7669, 0.3652], ["Hf", 0.6575, 0.4445, 0.8097], ["O", 0.4644, 0.2375, 0.5182], ["O", 0.6907, 0.5784, 0.3694], ["O", 0.2114, 0.046, 0.4958], ["O", 0.426, 0.989, 0.3128], ["Hf", 0.3922, 0.8681, 0.3868], ["Al", 0.1083, 0.3447, 0.8001], ["O", 0.7841, 0.1788, 0.7417], ["Hf", 0.7256, 0.7799, 0.7731], ["Al", 0.5813, 0.8293, 0.4833], ["O", 0.1987, 0.4801, 0.5454], ["O", 0.6745, 0.2258, 0.6329], ["O", 0.9646, 0.2258, 0.8503], ["Hf", 0.0976, 0.0327, 0.5688], ["O", 0.4926, 0.2722, 0.7636], ["O", 0.6356, 0.717, 0.4514], ["O", 0.479, 0.0268, 0.686], ["Al", 0.0715, 0.7369, 0.609], ["Hf", 0.0723, 0.5971, 0.7283], ["O", 0.1713, 0.1896, 0.8742], ["O", 0.4212, 0.6935, 0.5136], ["O", 0.9655, 0.0174, 0.3939], ["Hf", 0.5477, 0.638, 0.3597], ["Hf", 0.2839, 0.3166, 0.3188], ["O", 0.6767, 0.6709, 0.5731], ["Al", 0.4685, 0.0028, 0.8645], ["Hf", 0.7235, 0.571, 0.6618], ["Al", 0.0853, 0.2889, 0.5548], ["O", 0.5997, 0.9541, 0.4313], ["Hf", 0.4635, 0.1751, 0.3431], ["Al", 0.8638, 0.662, 0.5271], ["O", 0.2723, 0.639, 0.7419], ["O", 0.5937, 0.5602, 0.7455], ["O", 0.8139, 0.5318, 0.5906], ["Al", 0.5972, 0.5887, 0.5063], ["Hf", 0.5797, 0.0027, 0.6138], ["O", 0.8784, 0.2383, 0.4029], ["O", 0.3777, 0.8764, 0.5751], ["O", 0.1134, 0.326, 0.3551], ["O", 0.2145, 0.8416, 0.737], ["H", 0.1683, 0.8714, 0.2287], ["H", 0.2908, 0.8849, 0.2706], ["H", 0.4368, 0.5469, 0.2477], ["H", 0.0556, 0.1333, 0.2631], ["H", 0.1139, 0.5579, 0.8464], ["H", 0.844, 0.7124, 0.86], ["H", 0.128, 0.4617, 0.8963], ["H", 0.0577, 0.9173, 0.9189]]}, "definitions": "The barrier for holes is the channel's valence edge less the insulator's, and that for electrons is the insulator's conduction edge less the channel's. By our own rule, the glass's valence edge passes over one filled level for every 20 anions, which in oxides usually puts it 0.2 to 0.7 eV under the highest, and with nitrogen can put it further. Its conduction edge passes over up to as many empty levels that are spread over fewer than ten atoms.", "run_times": ["r²SCAN and HSE06 on the channel in our DFT code, 2 runs (3 to 12 atoms): 8 to 30 s each on 16 vCPUs (AMD EPYC, Intel Xeon).", "melt, quench and vibrations of the glass with PET-MAD, 6 runs (114 atoms): 2,317 to 2,909 s each on 4 vCPUs (AMD EPYC).", "r²SCAN relaxation of the glass in our DFT code, 6 runs (114 atoms): 196 to 564 s each on 16 vCPUs (AMD EPYC, Intel Xeon).", "levels of the glass in our DFT code, once with HSE06 and twice with dielectric-dependent PBE0, 6 runs (114 atoms): 466 to 752 s each on 16 vCPUs (AMD EPYC).", "melt and quench of the film with PET-MAD, 16 runs (126 atoms): 945 to 2,497 s each on 4 vCPUs (AMD EPYC, Intel Xeon).", "relaxation of the sheet on the film with PET-MAD and D3, 16 runs (162 atoms): 515 to 1,182 s each on 4 vCPUs (AMD EPYC).", "r²SCAN+rVV10 relaxation of the stack in our DFT code, 16 runs (162 atoms): 81 to 171 s each on 16 vCPUs (AMD EPYC, Intel Xeon)."]}